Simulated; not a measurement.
{"formula": "CuAlSeS", "space_group": "Cc", "property": "surface energy and band edges", "of": {"face": "(0 1 0)", "termination": "AlSeS, with Cu at 0.15 Å beneath it as cut"}, "method": {"name": "r²SCAN on a slab, with HSE06 for the band edges that are marked so", "program": "dft", "known_error": "In our tests on ten faces, ionisation energies were on average 0.4 eV off in HSE06 and 0.8 in r²SCAN, and up to 1.1 and 1.7 too low (MgO), and seven faces' affinities 0.3 and 0.4 eV off on average, and up to 0.9 and 1.2; the surface energy is untested."}, "notes": ["The band edges are the crystal's own, and leave out the face's states in the gap.", "The cut breaks 4.8 Al–S (2.28 Å) and 4.8 Cu–Se (2.44 Å) bonds per nm², for the two new faces together.", "The slab is bare and stoichiometric. A learned potential (PET-OMat) chose its cut and starting positions, from which r²SCAN relaxed it, with its middle held. A reconstruction may have been missed.", "The remaining notes are on the crystal's structure and ground state.", "r²SCAN puts Cu's and Ag's filled d levels too high, so such a compound's gap is typically 0.6 to 1.1 eV too narrow, and can close."], "values": {"surface_energy_J_per_m2": 0.55, "ionisation_energy_eV": 5.39, "electron_affinity_eV": 3.51, "ionisation_energy_hse06_eV": 6.09, "electron_affinity_hse06_eV": 3.4, "gap_at_face_eV": 1.71, "empty_surface_states_below_conduction_bottom_eV": 0.17, "tensile_surface_stress_averaged_over_directions_N_per_m": 0.5, "outer_atoms_move_out_from_slab_middle_A": {"Se": 0.05, "S": 0.28, "Al": -0.6}}, "structure": {"cell": {"a": 7.699, "b": 7.698, "c": 6.584, "beta": 125.29}, "sites": [["Cu", "4a", 0, 0.1403, 0], ["Al", "4a", 0.0209, 0.3812, 0.5003], ["Se", "4a", 0.1401, 0.1245, 0.7501], ["S", "4a", 0.1361, 0.3801, 0.2506]], "relaxed_in": "r²SCAN", "starting_structure": "a calculated one from the Open Quantum Materials Database", "slab": {"atoms": 40, "thickness_A": 19.2, "surface_cell": {"a": 6.58, "b": 6.64, "gamma": 108.8}}}, "ground_state": {"method": "r²SCAN", "program": "dft", "energy_above_hull_meV_per_atom": 5, "magnetic_order": "none"}, "notes_on_the_results": {"notes": ["Another cut of this face gives 0.54 J/m²."]}, "run_times": {"this_property": ["The learned potential PET-OMat, first guess at the structure, which DFT may not use (8 atoms): 7 s on 4 vCPUs (Intel Xeon).", "The learned potential PET-OMat, screening and relaxations of candidate slabs, 3 runs (at most 128 atoms): from 40 s (1 face) to 2.5 min (14 faces) on 16 vCPUs, summing to 4.0 min.", "r²SCAN single point, 14 runs (16 k-points, cell with vacuum): from 9 s (24 atoms) to 41 s (40 atoms) on 16 vCPUs, summing to 4.9 min.", "r²SCAN single point, 11 runs: from 11 s (24 atoms, 6 k-points, cell with vacuum) to 1.7 min (24 atoms, 16 k-points, cell with vacuum) on 4 vCPUs, summing to 5.3 min.", "r²SCAN relaxation in a fixed cell, 12 runs (9 k-points, cell with vacuum): from 11 s (24 atoms, 5 steps) to 47 s (40 atoms, 4 steps) on 16 vCPUs, summing to 4.0 min.", "r²SCAN single point with band energies, 6 runs (40 atoms, 16 k-points, cell with vacuum): from 32 s to 68 s (both of those: bands at 20 k-points) on 16 vCPUs, summing to 4.7 min.", "r²SCAN single point with band energies, 2 runs (8 atoms, bands at 1 k-point): 5 s (60 k-points) and 10 s (48 k-points) on 4 vCPUs.", "HSE06 single point with band energies (8 atoms, 60 k-points, bands at 1 k-point): 24 s on 16 vCPUs (AMD EPYC).", "HSE06 single point, 6 runs (24 atoms, cell with vacuum): from 18 s (4 k-points) to 61 s (6 k-points) on 16 vCPUs, summing to 3.6 min.", "Together these used 6.2 vCPU-hours.", "These runs were for 6 cuts of its faces together."]}}